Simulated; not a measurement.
{"formula": "SrHCl3", "space_group": "P2_1/c", "property": "relaxed structure and formation energy", "method": {"name": "r²SCAN", "program": "dft", "known_error": "On oxides and halides in our tests, it missed measured formation enthalpies by 0.07 eV per atom and volumes by 1% on average. Its competing phases and elements may have used any of our builds. Put on one zero, their energies agreed within 0.13 meV per atom in nine of ten, but about one magnetic run in fifty ended in another state."}, "notes": ["A learned potential took the relaxation's first steps, and DFT finished it. No distortion of lower symmetry was looked for, except any that an order of spins or orbitals brings, so the crystal may be unstable against one.", "The hull is built from a list of measured and predicted phases of these elements, in the same method. Most of those were relaxed by a learned potential and then loosely by DFT, which in a few left the potential's cell as it was.", "The formation energy leaves out zero-point energy, which matters with so much hydrogen.", "A label such as Cl1 counts that element's sites, in the structure's order.", "The formation energy is relative to fcc Sr (ferromagnetic in r²SCAN, unlike the real metal; the moments lower that metal by about 8 meV per Sr atom), H₂ molecules and Cl₂ molecules.", "Our list of phases has no other structure of this formula, so none was compared.", "The gap of a halide in r²SCAN is typically 25 to 35% too narrow, by our tests."], "structure": {"cell": {"a": 7.637, "b": 8.22, "c": 10.644, "beta": 134.23}, "sites": [["Sr", "4e", 0.1171, 0.1365, 0.2429], ["H", "4e", 0.2856, 0.5526, 0.156], ["Cl", "4e", 0.1175, 0.1623, 0.9695], ["Cl", "4e", 0.2863, 0.0036, 0.7759], ["Cl", "4e", 0.3284, 0.6347, 0.0095]], "relaxed_in": "r²SCAN", "before_relaxation": {"source": "a calculated one from the Alexandria database", "space_group": "P2_1/c", "cell": {"a": 7.695, "b": 8.336, "c": 10.689, "beta": 133.8}, "sites": [["Sr", "4e", 0.1176, 0.1378, 0.2428], ["H", "4e", 0.289, 0.552, 0.1554], ["Cl", "4e", 0.1105, 0.1596, 0.9644], ["Cl", "4e", 0.2879, 0.0037, 0.7754], ["Cl", "4e", 0.3279, 0.6315, 0.0099]]}}, "values": {"formation_energy_eV_per_atom": -1.923, "energy_above_hull_meV_per_atom": 23, "cohesive_energy_eV_per_atom": 3.53, "band_gap_eV": 6.19, "gap_is_direct": false, "least_direct_gap_eV": 6.29, "density_g_per_cm3": 2.7, "volume_Å3_per_atom": 23.94, "magnetic_order": "none", "dimensions_of_bonding": 3, "is_polar": false, "nearest_neighbours_Å": {"H–Cl": 1.35, "Sr–Cl": 2.92}, "neighbours": {"Sr": "8 Cl at 2.92 to 3.16 Å", "H": "1 Cl at 1.35 Å, facing 1 Cl at 1.92 Å (Cl–H···Cl 173°)", "Cl1": "3 Sr (2 at 2.92 and 1 at 2.95 Å)", "Cl2": "1 H at 1.35 Å and 2 Sr at 3.15 and 3.16 Å (Sr–Cl–Sr 92°)", "Cl3": "1 H at 1.92 Å (bonded to another atom) and 3 Sr (1 at 3.04, 1 at 3.05 and 1 at 3.10 Å)"}, "lowest_mixture_of_other_formulas": [{"formula": "SrCl2", "space_group": "Fm-3m", "share_of_atoms": 0.6, "formation_energy_eV_per_atom": -2.853, "structure_is_from": "the Materials Project"}, {"formula": "HCl", "space_group": "Cmc2_1", "share_of_atoms": 0.4, "formation_energy_eV_per_atom": -0.585, "structure_is_from": "the Materials Project"}], "energy_above_that_mixture_meV_per_atom": 23}, "notes_on_the_results": {"notes": ["Through its 8 Cl, Sr shares faces with 2 Sr, edges with 2 Sr, and corners with 4 Sr.", "The relaxed crystal is itself among the listed phases, one from Alexandria.", "No moments survive from a start with parallel spins.", "The band gap is indirect, from the zone-boundary point k = (0.5, 0, 0) to Γ. The least direct gap lies at Γ. Here k is in the reciprocal axes of the conventional cell."]}, "run_times": {"relaxation_and_ground_state": ["The learned potential PET-MAD, first guess at the structure, which DFT may not use (20 atoms): 11 s on 4 vCPUs (Intel Xeon).", "r²SCAN single point, 2 runs (20 atoms): 5 s (3×3×3 k-mesh, spin-polarised) and 13 s (90 k-points) on 16 vCPUs.", "r²SCAN relaxation (20 atoms, 3×3×3 k-mesh, 6 steps): 12 s on 16 vCPUs (Intel Xeon).", "r²SCAN single point with band energies (20 atoms, 3×3×3 k-mesh, bands at 65 k-points): 7 s on 16 vCPUs (AMD EPYC).", "r²SCAN single point with band energies (20 atoms, 3×3×3 k-mesh, bands at 10 k-points): 26 s on 4 vCPUs (Intel Xeon).", "Together these used 12 vCPU-minutes."]}}